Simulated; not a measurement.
{"formula": "LaSiF", "space_group": "Cmcm", "property": "orbital make-up of the electronic states", "method": {"name": "r²SCAN, with Löwdin's projections of the states", "program": "our DFT code", "known_error": "In our tests on 61 crystals, our DFT code and VASP agreed within 0.05 eV on a centre and 1 point on a share nine times in ten, but another choice of orbitals often changes a share by 10 to 60% of itself, and typically moves a centre by 0.1 eV, or by 0.3 for an early metal's d and 0.7 for a metal's p."}, "notes": ["Our DFT code projects the states on free atoms' orbitals, made orthogonal by Löwdin's method, and our own script averages over energy, so counts and shares are approximate.", "A shell's centre is the mean energy of the middle 80% of its filled states, over all its element's atoms, and its marks are the means around their 10% and 90% points. Its count includes its share of the bonds, so a formally empty shell has one too.", "What a shell has below the lowest energy that is counted, as in the 2s bands of N, O and F, is left out, so its count can be short.", "Energies are from the Fermi level, and states are counted down to −12 eV. A shell may have gaps between its marks, so its centre is a mean and needn't be a level. Weight in a distant band can pull a mark far out, and the centre too.", "Densities of states are of both spins, and are converged to about 5%, except beside narrow peaks and in dips. Those at the Fermi level are averaged over about 0.1 eV, so beside a steep edge they take in its tail.", "The rest of the states lies in shells that aren't named, such as most elements' outer s, or in no orbital, as between the atoms. Most metals' empty p shells aren't projected on, so their neighbours' counts and shares take in part of that weight.", "The d shell of La is wide enough to take in part of the neighbours' states, so its weight in the filled states and at the Fermi level can be too high.", "The f shell of La is empty in the free atom, so its count is mixed in from other states, and its weight in the filled states and at the Fermi level depends much on the projection."], "caution": "The crystal's structure or ground state is in some doubt; see the notes after the results.", "structure": {"cell": {"a": 4.12, "b": 14.237, "c": 3.959}, "sites": [["La", "4c", 0, 0.1373, 0.25], ["Si", "4c", 0, 0.4553, 0.25], ["F", "4c", 0, 0.7453, 0.25]], "relaxed_in": "r²SCAN", "starting_structure": "a calculated one from the Alexandria database"}, "values": {"filled_shells": {"La 5d": {"electrons_per_atom": 1.7, "centre_eV": -3.7, "lower_mark_eV": -8.3, "upper_mark_eV": -0.7}, "La 4f": {"electrons_per_atom": 0.2, "centre_eV": -2.95, "lower_mark_eV": -7.5, "upper_mark_eV": -0.5}, "Si 3p": {"electrons_per_atom": 2.9, "centre_eV": -2.87, "lower_mark_eV": -6.9, "upper_mark_eV": -1.1}, "F 2p": {"electrons_per_atom": 5.5, "centre_eV": -7.36, "lower_mark_eV": -7.9, "upper_mark_eV": -6.8}}, "states_at_the_fermi_level_per_eV_per_atom": 0.19, "mean_states_per_eV_per_atom_in_ranges_from_the_fermi_level": {"−1.5 to 0 eV": 0.27, "−0.3 to 0 eV": 0.13, "0 to 0.3 eV": 0.21, "0 to 1.5 eV": 0.37}, "shares_at_the_fermi_level_percent": {"La 5d": 61, "Si 3p": 16, "La 4f": 12, "F 2p": 2, "the rest": 9}, "states_at_the_fermi_level_per_eV_per_atom_of_its_element": {"La 5d": 0.35, "La 4f": 0.066, "Si 3p": 0.092, "F 2p": 0.013}}, "ground_state": {"method": "r²SCAN", "program": "our DFT code", "energy_above_hull_meV_per_atom": 0, "magnetic_order": "none"}, "notes_on_the_results": {"notes": ["Within 1.5 eV of the Fermi level the density of states, per eV and atom and averaged over about 0.1 eV, is highest (0.82) at the upper end of that range. Within 1.5 eV of the Fermi level it is lowest (0.11) at −0.25 eV.", "The remaining notes are on the crystal's structure and ground state.", "The ground state's bands, in r²SCAN, touch or overlap only slightly, and that functional can close a real gap."]}, "run_times": {"this_property": ["Our DFT code, r²SCAN single point with density of states (6 atoms, 9×9×9 k-mesh, 17×17×17 k-mesh for the density of states): 16 s on 16 vCPUs (AMD EPYC)."]}}